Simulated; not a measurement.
{"formula": "C12H14N4O3", "space_group": "P-1", "property": "band gap", "method": {"name": "HSE06, without phonons or spin–orbit coupling, but for the values that name the coupling", "program": "dft", "known_error": "In our tests on crystals of molecules or rare-gas atoms, HSE06's gap was 2 to 4.6 eV narrower than our G₀W₀'s and 3.8 narrower than one measured band gap, though 0.3 above one edge of absorption."}, "notes": ["Coordinates of k are in the reciprocal axes of the conventional cell."], "values": {"band_gap_eV": 4.85, "gap_type": "indirect", "valence_top_at": "zone-boundary point k = (0, 0, 0.5)", "conduction_bottom_at": "zone-boundary point k = (0.5, 0, 0.5)", "least_direct_gap_eV": 4.88, "least_direct_gap_at": "zone-boundary point k = (0, 0.5, 0.5)", "band_gap_with_spin_orbit_eV": 4.85}, "structure": {"cell": {"a": 7.721, "b": 8.755, "c": 9.304, "alpha": 86.98, "beta": 82.09, "gamma": 73.75}, "sites": [["C", "2i", 0.068, 0.1441, 0.147], ["C", "2i", 0.0875, 0.7079, 0.8605], ["C", "2i", 0.1343, 0.4503, 0.7715], ["C", "2i", 0.1431, 0.1486, 0.5208], ["C", "2i", 0.1472, 0.2092, 0.6679], ["C", "2i", 0.2987, 0.5268, 0.2909], ["C", "2i", 0.3072, 0.5689, 0.1445], ["C", "2i", 0.3393, 0.621, 0.3901], ["C", "2i", 0.3565, 0.7073, 0.0972], ["C", "2i", 0.3697, 0.7576, 0.9452], ["C", "2i", 0.3917, 0.7569, 0.3427], ["C", "2i", 0.4009, 0.8002, 0.1969], ["H", "2i", 0.0512, 0.0797, 0.2491], ["H", "2i", 0.0197, 0.2153, 0.4766], ["H", "2i", 0.0311, 0.1977, 0.7453], ["H", "2i", 0.0732, 0.0672, 0.0569], ["H", "2i", 0.0738, 0.6443, 0.9628], ["H", "2i", 0.1454, 0.0234, 0.5311], ["H", "2i", 0.1959, 0.1761, 0.1351], ["H", "2i", 0.2616, 0.1576, 0.4455], ["H", "2i", 0.2724, 0.1511, 0.7134], ["H", "2i", 0.2594, 0.4204, 0.3279], ["H", "2i", 0.2795, 0.4928, 0.0674], ["H", "2i", 0.3292, 0.5893, 0.5044], ["H", "2i", 0.4241, 0.8297, 0.4202], ["H", "2i", 0.4406, 0.906, 0.1587], ["O", "2i", 0.092, 0.6084, 0.743], ["O", "2i", 0.1334, 0.3786, 0.6507], ["O", "2i", 0.1641, 0.3882, 0.8881], ["N", "2i", 0.262, 0.7463, 0.8453], ["N", "2i", 0.3192, 0.8108, 0.7192], ["N", "2i", 0.4573, 0.857, 0.742], ["N", "2i", 0.4924, 0.8273, 0.8802]], "relaxed_in": "r²SCAN+rVV10", "starting_structure": "a measured one from the Crystallography Open Database"}, "ground_state": {"method": "r²SCAN+rVV10", "program": "dft", "energy_above_hull_meV_per_atom": 252, "band_gap_eV": 4.05, "magnetic_order": "none"}, "notes_on_the_results": {"notes": ["Spin–orbit coupling doesn't change the gap in r²SCAN on this structure, and so is taken not to change HSE06's.", "The remaining notes are on the crystal's structure and ground state.", "Its volume ends 9% smaller than in the measured structure from which it began. The calculation leaves out thermal and zero-point expansion."]}, "run_times": {"this_property": ["HSE06 single point with band energies (66 atoms, 12 k-points, bands at 6 k-points): 23 s on 32 vCPUs (Intel Xeon).", "r²SCAN single point, 2 runs (66 atoms): 11 s (3×3×3 k-mesh) and 30 s (72 k-points) on 16 vCPUs (Intel Xeon).", "r²SCAN single point with band energies, 2 runs (66 atoms, 3×3×3 k-mesh): 9 s (bands at 45 k-points) and 22 s (bands at 77 k-points) on 16 vCPUs (AMD EPYC).", "r²SCAN+SOC single point with band energies (66 atoms, 3×3×3 k-mesh, with a search for the band edges over many further k-points): 35 s on 16 vCPUs (Intel Xeon).", "Together these used 41 vCPU-minutes.", "Of these, the runs added for a study of the band edges with spin–orbit coupling (methods run: r²SCAN, r²SCAN+SOC) used 29 vCPU-minutes.", "A calculation may also rest on runs that weren't added for it."]}}